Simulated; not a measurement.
{"formula": "Ca3Ti2Si3O12", "space_group": "Ia-3d", "property": "magnetic ground state among collinear orders", "method": {"name": "r²SCAN+U (U = 1.4 eV on Ti)", "program": "dft", "known_error": "On oxides and halides with a U in our tests, it told rightly whether a magnet has a net moment or is an antiferromagnet in 158 of 184, missed measured ordered moments by 0.3 μB on average, and gave an order to 10 of 11 that really have none. Its competing phases and elements may have used any of our builds. Put on one zero, their energies agreed within 0.13 meV per atom in nine of ten, but about one magnetic run in fifty ended in another state."}, "notes": ["The moments are spins alone, and a site's is that within a sphere whose radius is about 0.4 of its atom's shortest bond.", "A U can give moments to a compound with one d electron that really has none, as it does the metal SrVO₃, and VO₂, whose ions really pair."], "caution": "Some of these results are doubtful; see the notes after them.", "structure": {"cell": {"a": 12.166}, "sites": [["Ca", "24c", 0.125, 0, 0.25], ["Ti", "16a", 0, 0, 0], ["Si", "24d", 0.375, 0, 0.25], ["O", "96h", 0.0403, 0.0485, 0.6567]], "relaxed_in": "r²SCAN+U (U = 1.4 eV on Ti)", "starting_structure": "a calculated one from the Materials Project"}, "values": {"magnetic_order": "antiferromagnetic", "kind_of_order_is_decided_in_this_method": false, "net_moment_μB_per_formula_unit": 0.0, "site_moments_μB": {"Ti": [0.72, -0.72]}, "list_of_orders": [{"order": "the ground state's order (spins opposed in all of the Ti–Ti pairs at 5.27 Å and none at 6.08 Å)", "energy_meV_per_magnetic_atom": -1.9}, {"order": "spins opposed in 5/8 of the Ti–Ti pairs at 5.27 Å and half at 6.08 Å", "energy_meV_per_magnetic_atom": -1.4}, {"order": "spins opposed in 3/4 of the Ti–Ti pairs at 5.27 Å and 1/4 at 6.08 Å", "energy_meV_per_magnetic_atom": -1.4}, {"order": "spins opposed in half of the Ti–Ti pairs at 5.27 Å and 2/3 at 6.08 Å", "energy_meV_per_magnetic_atom": -1.3}, {"order": "parallel spins", "energy_meV_per_magnetic_atom": 0}]}, "ground_state": {"method": "r²SCAN+U", "program": "dft", "energy_above_hull_meV_per_atom": 0}, "notes_on_the_results": {"notes": ["By their coarse meshes of k-points, the list's energies can be several meV off.", "The magnetic order is undecided, since the lowest states are too close to rank with confidence. One of them has a net moment of 0.5 μB per formula unit, and the values are for another. Spins are opposed in all of the Ti–Ti pairs at 5.27 Å and in none at 6.08 Å. The spins form alternating (100) layers, 3.0 Å apart.", "This is the lowest state found from 16 collinear starts. The list's distances and energies, per Ti, are from rougher runs with fewer k-points, on the structure relaxed from parallel spins. With the full k-points, and relaxed only where that promised a gain, this state lies 1.9 meV per Ti below parallel spins. Relaxing this order promised next to no gain, so its structure is the one to which the parallel start relaxed. The gap depends on the order: in r²SCAN+U and on the same k-points, another state, with a net moment of 0.5 μB per formula unit, has a gap that is 0.06 eV narrower. In the rougher runs, an opposed order at −1.9 meV per Ti has a gap in r²SCAN+U that is 0.29 eV wider than parallel spins'. The list leaves out further states, from −1.1 up.", "The electrons with a U may settle in several states, and this is the lowest that a search found in this cell."]}}